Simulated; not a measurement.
{"formula": "CuNiV4O12", "space_group": "C2", "property": "electronic permittivity and Born charges", "method": {"name": "HSE06 perturbation theory, with the ions held, on the structure from r²SCAN+U (U = 2.4 eV on Ni and 1 eV on V), in its magnetic order", "program": "dft", "known_error": "In our tests of HSE06 on 15 magnetic insulators, beside four in which it gave no value or didn't finish, the electronic permittivity was typically 6% from the measured one, and no crystal's mean error was much over 10%, except in two compounds of Eu, whose values were 20 and 51% too high."}, "notes": ["The indices and the reflectance, at normal incidence, hold well below the gap and above the vibrations, and the polarisability is by Clausius and Mossotti's relation. A single permittivity is a mean over directions, and the single index and the reflectance follow from the mean electronic permittivity. The principal indices are listed lowest first, and the birefringence is their spread.", "Tensors have x along a and y in the plane of a and b, and a Born tensor is that of the atom at its site's listed position, with a row for each direction of the field. An element's sites are numbered in the structure's order.", "The structure's stability wasn't tested in HSE06.", "The remaining notes are on the crystal's structure and ground state.", "r²SCAN binds monovalent Cu in oxides too weakly against divalent Cu and the metal, by about 0.1 eV for each Cu atom in our test against measurement. So it makes Cu₂O unstable against CuO and Cu, though the real one is stable.", "r²SCAN+U can choose the wrong magnetic order, or give one to a crystal that really has none."], "caution": "Some of these results are doubtful; see the notes after them.", "structure": {"cell": {"a": 9.76, "b": 8.753, "c": 5.822, "beta": 109.39}, "sites": [["Cu", "2a", 0, -0.0021, 0], ["Ni", "2b", 0, 0.8363, 0.5], ["V", "4c", 0.1996, 0.5063, 0.4835], ["V", "4c", 0.205, 0.3229, 0.9915], ["O", "4c", 0.1103, 0.8376, 0.8924], ["O", "4c", 0.1203, 0.003, 0.4215], ["O", "4c", 0.1353, 0.4249, 0.1873], ["O", "4c", 0.1418, 0.4008, 0.6975], ["O", "4c", 0.1438, 0.6842, 0.4718], ["O", "4c", 0.1474, 0.1444, 0.9829]], "relaxed_in": "r²SCAN+U (U = 2.4 eV on Ni and 1 eV on V)", "starting_structure": "a calculated one from the Materials Project"}, "values": {"electronic_permittivity": 4.17, "refractive_index": 2.04, "principal_refractive_indices": [2.003, 2.032, 2.092], "birefringence": 0.089, "reflectance_below_the_gap": 0.117, "electronic_polarisability_Å3_per_formula_unit": 28.8, "electronic_permittivity_tensor": [[4.12, 0, -0.17], [0, 4.13, 0], [-0.17, 0, 4.26]], "born_charges_e": [{"site": "Cu", "mean": 2.74, "tensor": [[3.31, 0, 0.03], [0, 2.91, 0], [0.15, 0, 2.0]]}, {"site": "Ni", "mean": 2.59, "tensor": [[2.85, 0, 0.38], [0, 2.59, 0], [0.26, 0, 2.31]]}, {"site": "V1", "mean": 4.6, "tensor": [[3.94, -0.69, -0.75], [-0.3, 4.18, 0.16], [-0.65, -0.33, 5.67]]}, {"site": "V2", "mean": 4.77, "tensor": [[4.23, 0.74, -0.6], [0.31, 4.38, -0.05], [-0.7, 0.41, 5.7]]}, {"site": "O1", "mean": -1.89, "tensor": [[-3.08, 0.58, -0.82], [0.72, -1.09, -0.18], [-0.63, 0.06, -1.5]]}, {"site": "O2", "mean": -1.68, "tensor": [[-2.83, -0.41, -0.63], [-0.57, -0.94, 0.16], [-0.53, -0.05, -1.27]]}, {"site": "O3", "mean": -2.42, "tensor": [[-1.37, 0.79, 1.25], [0.63, -1.49, -1.57], [1.28, -2.21, -4.4]]}, {"site": "O4", "mean": -2.46, "tensor": [[-1.23, -0.72, 1.21], [-0.53, -1.48, 1.55], [1.1, 2.23, -4.67]]}, {"site": "O5", "mean": -1.74, "tensor": [[-1.31, 1.42, 0.07], [0.87, -3.05, -0.05], [-0.02, 0.27, -0.86]]}, {"site": "O6", "mean": -1.84, "tensor": [[-1.43, -1.52, 0.07], [-1.04, -3.27, 0.05], [-0.05, -0.32, -0.82]]}]}, "ground_state": {"method": "r²SCAN+U", "program": "dft", "energy_above_hull_meV_per_atom": 10, "magnetic_order": "ferromagnetic", "kind_of_order_is_decided_in_this_method": false}, "notes_on_the_results": {"notes": ["Where the gap without exact exchange is narrow or closed, as it is here, HSE06's electronic permittivity can be far off.", "The remaining notes are on the crystal's structure and ground state.", "The magnetic order is undecided, since the lowest states are too close to rank with confidence.", "The crystal has moments on Cu, which has no U, and in our tests on such compounds the gap in r²SCAN+U was typically a third of HSE06's."]}, "run_times": {"this_property": ["HSE06 single point (18 atoms, 36 k-points, spin-polarised): 69 s on 16 vCPUs (AMD EPYC).", "HSE06 DFPT permittivity and Born charges with their ground state (18 atoms, 36 k-points, further k-points of its own for the field's response, spin-polarised): 5.8 min on 32 vCPUs (AMD EPYC).", "Together these used 3.4 vCPU-hours."]}}